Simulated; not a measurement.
{"formula": "V5GaGe2", "space_group": "I4/mcm", "property": "relaxed structure and formation energy", "method": {"name": "r²SCAN", "program": "dft", "known_error": "On magnetic metals in our tests, it missed measured formation enthalpies by 0.08 eV per atom and volumes by 2% on average. Its competing phases and elements may have used any of our builds. Put on one zero, their energies agreed within 0.13 meV per atom in nine of ten, but about one magnetic run in fifty ended in another state."}, "notes": ["A learned potential took the relaxation's first steps, and DFT finished it. No distortion of lower symmetry was looked for, except any that an order of spins or orbitals brings, so the crystal may be unstable against one.", "The hull is built from a list of measured and predicted phases of these elements, in the same method. Most of those were relaxed by a learned potential and then loosely by DFT, which in a few left the potential's cell as it was.", "In our tests the cohesive energies of 22 transition metals missed by 0.4 eV per atom on average, and a compound carries its elements' errors in proportion.", "The states at the Fermi level are averaged over about 0.1 eV.", "A label such as V1 counts that element's sites, in the structure's order.", "The formation energy is relative to bcc V, α-Ga and diamond Ge.", "Our list of phases has no other structure of this formula, so none was compared.", "r²SCAN can give a metal moments that are too large, or that the real one lacks, and can choose the wrong order."], "structure": {"cell": {"a": 9.616, "c": 4.817}, "sites": [["V", "4b", 0, 0.5, 0.25], ["V", "16k", 0.077, 0.2296, 0], ["Ga", "4a", 0, 0, 0.25], ["Ge", "8h", 0.1648, 0.6648, 0]], "relaxed_in": "r²SCAN", "before_relaxation": {"source": "a guess, made by putting other elements into another crystal's structure, and relaxing or resizing it with learned potentials", "space_group": "I4/mcm", "cell": {"a": 9.551, "c": 4.783}, "sites": [["V", "4b", 0, 0.5, 0.25], ["V", "16k", 0.0756, 0.2303, 0], ["Ga", "4a", 0, 0, 0.25], ["Ge", "8h", 0.166, 0.666, 0]]}}, "values": {"formation_energy_eV_per_atom": -0.401, "energy_above_hull_meV_per_atom": 0, "cohesive_energy_eV_per_atom": 4.65, "band_gap_eV": 0.0, "states_at_fermi_level_per_eV_per_atom": 0.85, "unenhanced_sommerfeld_coefficient_mJ_per_K2_per_mol_of_atoms": 1.99, "density_g_per_cm3": 7.0, "volume_Å3_per_atom": 13.92, "magnetic_order": "antiferromagnetic", "kind_of_order_is_decided_in_this_method": true, "net_moment_μB_per_formula_unit": 0.0, "dimensions_of_bonding": 3, "is_polar": false, "nearest_neighbours_Å": {"Ga–Ga": 2.41, "V–V": 2.41, "V–Ge": 2.54}, "neighbours": {"V1": "10 V (2 at 2.41 and 8 at 2.96 Å) and 4 Ge at 2.54 Å", "V2": "4 Ge (1 at 2.54, 1 at 2.56 and 2 at 2.75 Å), 2 Ga at 2.62 Å and 9 V at 2.63 to 3.29 Å", "Ga": "2 Ga at 2.41 Å and 8 V at 2.62 Å", "Ge": "10 V (4 at 2.54, 2 at 2.56 and 4 at 2.75 Å)"}, "shortest_distances_of_other_pairs_Å": {"Ge–Ge": 3.34, "Ga–Ge": 3.79}, "lowest_mixture_of_other_formulas": [{"formula": "V3Ge", "space_group": "Pm-3n", "share_of_atoms": 0.475, "formation_energy_eV_per_atom": -0.384, "structure_is_from": "the Materials Project"}, {"formula": "V5Ge3", "space_group": "I4/mcm", "share_of_atoms": 0.35, "formation_energy_eV_per_atom": -0.422, "structure_is_from": "the Materials Project"}, {"formula": "V2Ga5", "space_group": "P4/mbm", "share_of_atoms": 0.175, "formation_energy_eV_per_atom": -0.305, "structure_is_from": "the Materials Project"}], "energy_above_that_mixture_meV_per_atom": -18}, "notes_on_the_results": {"notes": ["The relaxed crystal is itself among the listed phases, one built by analogy with a form of Nb₅GaSn₂."]}, "run_times": {"relaxation_and_ground_state": ["The learned potential PET-OMat, first guess at the structure, which DFT may not use (16 atoms): 9 s on 4 vCPUs (Intel Xeon).", "r²SCAN single point, 5 runs (16 atoms): from 7 s (160 k-points, light settings) to 20 s (45 k-points, spin-polarised) on 4 vCPUs, summing to 69 s.", "r²SCAN single point, 8 runs: from 10 s (16 atoms, 160 k-points, spin-polarised, light settings) to 63 s (32 atoms, 80 k-points, spin-polarised, light settings) on 16 vCPUs, summing to 3.3 min.", "r²SCAN relaxation, 3 runs (16 atoms, 160 k-points, 6 steps): from 13 s to 49 s (spin-polarised) on 16 vCPUs (Intel Xeon), summing to 81 s.", "r²SCAN single point with band energies (16 atoms, 375 k-points, bands at 166 k-points, spin-polarised): 64 s on 16 vCPUs (Intel Xeon).", "Together these used 97 vCPU-minutes."]}}